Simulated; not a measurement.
{"formula": "Y4Ga12Al", "space_group": "Im-3m", "property": "relaxed structure and formation energy", "method": {"name": "r²SCAN", "program": "dft", "known_error": "On alloys and other crystals with few anions or none in our tests, it missed measured formation enthalpies by 0.05 eV per atom and volumes by 1.5% on average. Its competing phases and elements may have used any of our builds. Put on one zero, their energies agreed within 0.13 meV per atom in nine of ten, but about one magnetic run in fifty ended in another state."}, "notes": ["A learned potential took the relaxation's first steps, and DFT finished it. No distortion of lower symmetry was looked for, except any that an order of spins or orbitals brings, so the crystal may be unstable against one.", "The hull is built from a list of measured and predicted phases of these elements, in the same method. Most of those were relaxed by a learned potential and then loosely by DFT, which in a few left the potential's cell as it was.", "In our tests the cohesive energies of 22 transition metals missed by 0.4 eV per atom on average, and a compound carries its elements' errors in proportion.", "The states at the Fermi level are averaged over about 0.1 eV.", "A label such as Ga1 counts that element's sites, in the structure's order.", "The formation energy is relative to hcp Y (ferromagnetic in r²SCAN, unlike the real metal; the moments lower that metal by about 40 meV per Y atom), α-Ga and fcc Al.", "Our list of phases has no other structure of this formula, so none was compared."], "structure": {"cell": {"a": 8.659}, "sites": [["Y", "8c", 0.25, 0.25, 0.25], ["Ga", "12d", 0.25, 0, 0.5], ["Ga", "12e", 0.31, 0, 0], ["Al", "2a", 0, 0, 0]], "relaxed_in": "r²SCAN", "before_relaxation": {"source": "a calculated one from the Alexandria database", "space_group": "Im-3m", "cell": {"a": 8.741}, "sites": [["Y", "8c", 0.25, 0.25, 0.25], ["Ga", "12d", 0.25, 0, 0.5], ["Ga", "12e", 0.3055, 0, 0], ["Al", "2a", 0, 0, 0]]}}, "values": {"formation_energy_eV_per_atom": -0.515, "energy_above_hull_meV_per_atom": 39, "cohesive_energy_eV_per_atom": 3.7, "band_gap_eV": 0.0, "states_at_fermi_level_per_eV_per_atom": 0.41, "unenhanced_sommerfeld_coefficient_mJ_per_K2_per_mol_of_atoms": 0.97, "density_g_per_cm3": 6.24, "volume_Å3_per_atom": 19.1, "magnetic_order": "none", "dimensions_of_bonding": 3, "is_polar": false, "nearest_neighbours_Å": {"Ga–Al": 2.68, "Ga–Ga": 2.72, "Y–Ga": 3.06}, "neighbours": {"Y": "12 Ga (6 at 3.06 and 6 at 3.11 Å) [distorted cuboctahedron]", "Ga1": "8 Ga (4 at 2.72 and 4 at 3.06 Å) and 4 Y at 3.06 Å [cuboctahedron]", "Ga2": "1 Al at 2.68 Å, 4 Ga at 2.72 Å and 4 Y at 3.11 Å", "Al": "6 Ga at 2.68 Å [octahedron]"}, "shortest_distances_of_other_pairs_Å": {"Y–Al": 3.75}, "lowest_mixture_of_other_formulas": [{"formula": "Y3Ga8", "space_group": "C2/m", "share_of_atoms": 0.776, "formation_energy_eV_per_atom": -0.64, "structure_is_by_analogy": true}, {"formula": "YGa6", "space_group": "P4/nbm", "share_of_atoms": 0.165, "formation_energy_eV_per_atom": -0.345, "structure_is_from": "the Materials Project"}, {"formula": "Al", "share_of_atoms": 0.059}], "energy_above_that_mixture_meV_per_atom": 39}, "notes_on_the_results": {"notes": ["The relaxed crystal is itself among the listed phases, one from Alexandria.", "No lower state came from starting with parallel or opposed spins."]}, "run_times": {"relaxation_and_ground_state": ["The learned potential PET-MAD, first guess at the structure, which DFT may not use (17 atoms): 14 s on 4 vCPUs (Intel Xeon).", "r²SCAN single point, 6 runs (17 atoms): from 8 s (5×5×5 k-mesh, light settings) to 15 s (7×7×7 k-mesh) on 4 vCPUs (AMD EPYC), summing to 72 s.", "r²SCAN single point, 3 runs (spin-polarised, light settings): from 10 s to 15 s (both of those: 34 atoms, 54 k-points) on 16 vCPUs (AMD EPYC), summing to 37 s.", "r²SCAN relaxation (17 atoms, 5×5×5 k-mesh, 4 steps): 7 s on 16 vCPUs (AMD EPYC).", "r²SCAN single point with band energies (17 atoms, 6×6×6 k-mesh, bands at 47 k-points): 11 s on 16 vCPUs (AMD EPYC).", "Together these used 20 vCPU-minutes."]}}